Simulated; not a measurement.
{"formula": "ThRh2", "space_group": "P6_3/mmc", "property": "plasma frequency and Fermi velocity", "method": {"name": "r²SCAN", "program": "The DFT code and BoltzTraP2 26.3.1", "known_error": "In our tests on 28 metals, its plasma frequencies missed the measured ones by 13% in the median and were mostly too high, most of all in the magnets Fe and FeSn, at 1.7 and 2.6 times the measured."}, "notes": ["BoltzTraP2 interpolated the bands from 396 irreducible k-points. The sums over the Fermi surface are at 300 K, without spin–orbit coupling. The plasma frequency is Drude's, unscreened. All electrons are taken to have one mean free path λ, which isn't calculated. Correlations that make electrons heavier are left out."], "values": {"plasma_frequency_eV": 2.49, "rms_fermi_velocity_1e5_m_per_s": 4.36, "resistivity_times_mean_free_path_1e-16_ohm_m2": 40.1, "lowest_plasma_frequency_eV": 1.92, "highest_plasma_frequency_eV": 2.74, "resistivity_times_mean_free_path_along_best_axis_1e-16_ohm_m2": 36.0, "resistivity_times_mean_free_path_along_worst_axis_1e-16_ohm_m2": 52.0}, "structure": {"cell": {"a": 4.704, "c": 5.926}, "sites": [["Th", "2c", "1/3", "2/3", 0.25], ["Rh", "2a", 0, 0, 0], ["Rh", "2d", "1/3", "2/3", 0.75]], "relaxed_in": "r²SCAN", "starting_structure": "a measured one from the Crystallography Open Database"}, "ground_state": {"method": "r²SCAN", "program": "dft", "energy_above_hull_meV_per_atom": 16, "magnetic_order": "none"}, "notes_on_the_results": {"notes": ["The plasma frequency is 2.74 eV in the ab plane and 1.92 along c, with a root mean square of 2.49. On their own k-mesh, these sums have 0.24 states per eV and atom at the Fermi level.", "The resistivity times λ is 36.0 × 10⁻¹⁶ Ω m² in the ab plane and 52.0 along c, with a harmonic mean of 40.1."]}, "run_times": {"this_property": ["r²SCAN single point with band energies, 2 runs (6 atoms, 567 k-points): 17 s (bands at 70 k-points) and 17 s (bands at 144 k-points) on 4 vCPUs (AMD EPYC).", "r²SCAN single point with band energies, 3 runs (6 atoms, 567 k-points): from 8 s to 12 s (both of those: bands at 320 k-points) on 16 vCPUs (AMD EPYC), summing to 29 s.", "BoltzTraP2, band interpolation and Boltzmann transport, 3 runs (6 atoms): from 4 s (4 bands, 70 irreducible k-points) to 5 s (5 bands, 396 irreducible k-points) on 4 vCPUs (Intel Xeon), summing to 14 s.", "Together these used 11 vCPU-minutes."]}}